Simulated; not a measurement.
{"fragment": "Pt(CH3)Cp", "formula": "PtC6H8", "abbreviations": {"Cp": "cyclopentadienyl, C5H5"}, "face": "PtSi(011)", "about": "Part of a network of reactions for the thermal atomic layer deposition of PtSi on itself. The slab was cut from the crystal at rev-vdW-DF2's lattice (a = 5.657, b = 3.626, c = 5.967 Å), and is 8.2 Å thick, with its lowest 50% of atoms held and Si outermost. In rev-vdW-DF2 it had the lowest surface energy of 37 endings of 9 low-index faces that aren't polar, each in its smallest cell, at chemical potentials midway between those of the film's equilibria with its two neighbouring solids. In rev-vdW-DF2's tests of this slab with Cl, CO and an adatom, a finer k-mesh than the energies' moved an energy of adsorption by up to 0.02 eV (1.4%), and more held layers by 0.11 eV (9.7%), where the percentages are of those energies' mean size.", "method": "Plane-wave PAW DFT. rev-vdW-DF2 made the structures and vibrations, from starts that learned potentials proposed, and r²SCAN+rVV10, optB88-vdW and RPBE are single points on those structures. optB88-vdW is close kin to rev-vdW-DF2, so their agreement shows little, and RPBE has no dispersion, so it binds large fragments too weakly. A star marks what is adsorbed. Each fragment is alone in its cell on a clean face, where a film that grows is crowded and rough. Energies are electronic, with no zero-point energy unless they say so. The slab is Pt48Si48, with its lowest 48 atoms held, in a cell of 1.58 nm² by 25 Å, with a dipole correction. Its k-mesh is 2×2 shifted for structures and 2×2 shifted for energies, which are extrapolated from a Gaussian smearing of 0.2 eV. Each energy had a search for lower electronic states. rev-vdW-DF2's also tested for a magnet, and the other methods have spin only where it found one. Free molecules and solids were relaxed in rev-vdW-DF2 too, in cells and meshes of their own, and each method has one cutoff for them and the slab. Atoms count as bonded within 1.22 times the sum of their covalent radii plus 0.1 Å, and hollows of different stacking aren't told apart. Wavenumbers are with the slab held still, so by the reduced mass the stretch of a bond to one of its atoms is too low, by up to about half where that atom is much the lighter.", "search": "The learned potential PET-MAD relaxed 112 starts, which were made by docking it at random sites. It then tried 96 changes to the lowest. Another learned potential relaxed 144 more starts. DFT relaxed 5 of the proposed structures.", "known_errors": ["Against 9 binding energies of H, O and small molecules on Ru, Rh and Ir, derived from measurements, the mean absolute error was 0.33 eV (29% of the mean size) in rev-vdW-DF2, 0.49 (43%) in r²SCAN+rVV10, 0.33 (29%) in optB88-vdW and 0.29 (25%) in RPBE. In rev-vdW-DF2, all of them were too strong. RPBE's error is mostly that of NH₃ and two alkanes, which it binds too weakly or not at all. In rev-vdW-DF2, 7 differences between them of over 0.2 eV (0.61 on average) were 25% off, and 100% had the right sign. So rev-vdW-DF2 missed our pass mark (0.2 eV and 25%, with differences under 50% off and 85% right in sign). Trends between faces are barely tested. No measured case had a halogen, a precursor or a large ligand, or was on Mo or a compound.", "In all 26 whole reactions that were checked against tabulated enthalpies (of metal halides, carbonyls and RuO₄), all four methods put the way from the gaseous precursor to the film too far uphill, by a mean 1.6 to 1.9 eV a molecule (47% to 57% of the mean size). Their spread doesn't show this error, and how it's shared among the steps is unknown.", "A random 75 early fragments were searched again, about three times as hard and from another seed. In rev-vdW-DF2 that found a state over 0.1 eV lower (3% of a mean formation energy) in 6 of them, by at most 0.8 eV. The larger ones among them had had about 50 to 65 starts on PET-MAD, where later ones have 112."], "first_starts_that_became_something_else_on_PET-MAD": {"Pt(Cp)* + CH3*": 6, "Pt(CH3)* + (Cp)*": 1}, "formation_energy_eV": {"reaction": "Pt(solid) + 6 CH4(g) → Pt(CH3)(Cp)* + 8 H2(g)", "rev-vdW-DF2": 5.52, "r²SCAN+rVV10": 5.98, "optB88-vdW": 5.49, "RPBE": 7.35, "range": "1.86 eV, 31% of their mean size (0.49 eV without RPBE)", "signs": "agree"}, "in_rev-vdW-DF2": {"bonded": "Pt to 3 Pt and 3 Si; C to 1 Si (×2)", "bonds_to_the_slab_Å": {"Pt1–Si(s)": [2.35, 2.71, 3.01], "Pt1–Pt(s)": [2.75, 2.96, 3.07], "C10–Si(s)": [1.98], "C12–Si(s)": [1.94]}, "own_bonds_Å": {"Pt1–C2": 2.09, "Pt1–C8": 2.16, "C6–C8": 1.47, "C8–C10": 1.54, "C10–C12": 1.56, "C6–C14": 1.35, "C12–C14": 1.49}, "bader_charge_e": -1.42, "bader_charges_e": {"Pt1": -0.26, "C2": -0.1, "C6": -0.03, "C8": -0.06, "C10": -0.55, "C12": -0.58, "C14": -0.04}, "work_function_eV": {"clean": 5.07, "with_it": 4.55}, "d_band_centre_of_the_bonded_atoms_when_clean_eV": -3.44, "largest_move_of_a_slab_atom_Å": 0.9, "poses_and_their_eV_above_it_on_the_structures_mesh": [["Pt to 3 Pt and 3 Si; C to 1 Si (×2)", 0.0], ["Pt to 3 Pt and 2 Si; C to 1 Si (×2)", 0.01], ["Pt to 2 Pt and 2 Si; C to 1 Si (×2)", 0.08], ["Pt to 2 Pt and 2 Si; C to 1 Si (×2)", 0.11], ["Pt to 2 Pt and 1 Si; C to 1 Si (×2)", 0.19]], "structure_Å": "Pt1 0.00 0.00 0.75; C2 0.85 1.29 2.16; H3 0.12 1.43 2.97; H4 1.77 0.84 2.56; H5 1.08 2.25 1.69; C6 -1.25 -2.13 2.40; H7 -2.18 -1.61 2.66; C8 0.05 -1.46 2.34; H9 0.31 -0.85 3.22; C10 1.08 -2.56 2.01; H11 1.78 -2.72 2.85; C12 0.23 -3.84 1.75; H13 0.59 -4.70 2.35; C14 -1.16 -3.44 2.09; H15 -2.00 -4.13 2.03; Si(s) -0.19 -0.05 -1.95; Pt(s) 0.02 2.23 -1.19; Pt(s) 2.27 0.08 -0.81; Pt(s) -2.18 -1.29 -0.97; Si(s) -1.97 1.06 0.05; Si(s) 2.12 -2.10 0.40; Si(s) 0.40 -4.46 -0.08"}, "notes_on_the_results": {"doubts": ["It moves an atom of the slab by 0.9 Å, so it doesn't simply lie on the face as that was cut."]}, "run_times": ["a search for a fragment's poses with the learned potential PET-MAD (111 atoms): 1,087 s on 16 vCPUs (AMD EPYC).", "relaxations with a learned potential, and not DFT (111 atoms): 25 s on one shared H100.", "rev-vdW-DF2 relaxation of a slab, 6 runs (96 to 111 atoms): 43 to 569 s each on 16 vCPUs (AMD EPYC, Intel Xeon).", "rev-vdW-DF2 single point on a slab, with a search for lower electronic states, 4 runs (96 to 111 atoms): 25 to 420 s each on 16 vCPUs (AMD EPYC, Intel Xeon).", "r²SCAN+rVV10 single point on a slab, with a search for lower electronic states, 2 runs (96 to 111 atoms): 137 to 282 s each on 16 vCPUs (AMD EPYC, Intel Xeon).", "optB88-vdW single point on a slab, with a search for lower electronic states, 2 runs (96 to 111 atoms): 42 to 47 s each on 16 vCPUs (AMD EPYC).", "RPBE single point on a slab, with a search for lower electronic states, 2 runs (96 to 111 atoms): 25 to 166 s each on 16 vCPUs (AMD EPYC, Intel Xeon).", "rev-vdW-DF2 force constants of an adsorbate by finite differences in the DFT code, 3 runs (111 atoms): 962 to 1,218 s each on 16 vCPUs (AMD EPYC, Intel Xeon)."]}